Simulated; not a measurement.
{"material": "β-Al₀.₅Ga₁.₅O₃/β-Al₀.₂₅In₀.₂₅Ga₁.₅O₃ on β-AlIn₀.₂₅Ga₀.₇₅O₃(001)", "family": "junctions of β-Ga₂O₃'s alloys", "design": {"substrate": "beta-AlIn0.25Ga0.75O3", "face": "001", "first": "beta-Al0.5Ga1.5O3", "second": "beta-Al0.25In0.25Ga1.5O3"}, "junction": "β-Al₀.₅Ga₁.₅O₃/β-Al₀.₂₅In₀.₂₅Ga₁.₅O₃ on β-AlIn₀.₂₅Ga₀.₇₅O₃(001)", "structure": "β-gallia", "substrate": "β-AlIn₀.₂₅Ga₀.₇₅O₃", "face": "(001)", "method": {"program": "dft", "version": "0.2.0 for most permittivities and relaxations of superlattices", "settings": "PAW at 520 eV. Each layer is relaxed in r²SCAN as a strained bulk crystal. Its band edges are those of a dielectric-dependent hybrid, which is PBE0 with its share of exact exchange set once to the inverse of the layer's electronic permittivity in r²SCAN. r²SCAN adds the shifts from a finer k-mesh and from spin–orbit coupling. The potentials at the atoms of an r²SCAN superlattice line up the two layers, whose middles are held while the interfaces relax, and the barriers are the mean of its two interfaces'."}, "check_against_measurements": {"summary": "The barrier for electrons was compared with 10 measured junctions of β-(Al,Ga)₂O₃ on β-Ga₂O₃ (Bhuiyan et al., 2020, 2021 and 2023; Wakabayashi et al., 2018), each a valence offset from photoemission plus measured gaps, with up to 52% Al, which was rounded to eighths. Its mean error was 0.07 eV in a value and 0.12 eV in a change between two junctions, but nine of the ten come from one laboratory and are uncertain by 0.15 to 0.2 eV, and four are on (100), which isn't offered here since its calculated value depends by up to 0.2 eV on where the alloy's cell is cut. The barrier for holes, on which the type of alignment rests, failed its check, and the face's effect, alloys with In or more Al, other substrates and the gaps are unchecked.", "properties": {"barrier for electrons": {"bar": "met", "least_change_taken_as_resolved": "0.2 eV"}}, "failed": {"barrier for holes": "an error in a change of 0.133 eV, against a bar of 0.06 and 0.125 for predicting no change"}}, "warnings": "An alloy is one small ordered cell, the interfaces are undoped, and the atoms don't vibrate. Whether a layer could be grown, or would relax its strain, separate or take another structure, is untested.", "definitions": "The barrier for electrons is the second layer's conduction edge less the first's, and that for holes is the first's valence edge less the second's. Of the four methods, the last is the result, and the only one that the check against measurements speaks of. The substrate only sets the lattice in the plane. Strain is positive under tension, against a lattice that in an alloy is interpolated linearly between calculated ones.", "barriers_from_the_first_layer_into_the_second_eV": {"r²SCAN": {"electrons": -0.323, "holes": 0.05}, "HSE06": {"electrons": -0.328, "holes": 0.043}, "dielectric-dependent hybrid": {"electrons": -0.369, "holes": -0.027}, "that hybrid with spin–orbit coupling": {"electrons": -0.368, "holes": -0.027}}, "calculated_alignment": "between straddling and staggered, as one barrier is under 0.1 eV", "layers": [{"material": "β-Al₀.₅Ga₁.₅O₃", "is_an_ordered_model_of_an_alloy": true, "strains_along_the_cell_vectors_in_the_plane_percent": [0.58, 0.47], "principal_strains_in_the_plane_percent": [0.47, 0.58], "strain_along_the_growth_percent": -0.35, "mean_bonds_A": {"Al–O": 1.946, "Ga–O": 1.994, "Ga–O in tetrahedra": 1.846}, "electronic_permittivity_r2scan": 3.56, "share_of_exact_exchange": 0.281, "orbitals_of_the_edges_r2scan": {"valence": {"O 2p": 0.984, "Ga 3d": 0.011}, "conduction": {"O 2s": 0.306, "O 2p": 0.045, "Al 3s": 0.076, "Ga 4s": 0.561, "Ga 4p": 0.011}}, "gap_eV": {"r²SCAN": 3.301, "HSE06": 4.43, "dielectric-dependent hybrid": 5.474, "that hybrid with spin–orbit coupling": 5.475}, "structure_before_relaxing_A": {"symbols": ["O", "O", "O", "O", "O", "O", "O", "O", "O", "O", "O", "O", "Al", "Ga", "Al", "Ga", "Ga", "Ga", "Ga", "Ga"], "cell": [[12.213, 0.0, 0.0], [0.0, 3.021, 0.0], [-1.376692, 0.0, 5.575472]], "positions": [[1.863709, 0.0, 0.613302], [7.970209, 1.5105, 0.613302], [5.703838, 0.0, 1.432896], [11.810338, 1.5105, 1.432896], [9.498537, 0.0, 2.436481], [3.392037, 1.5105, 2.436481], [1.337771, 0.0, 3.138991], [7.444271, 1.5105, 3.138991], [5.13247, 0.0, 4.142576], [-0.97403, 1.5105, 4.142576], [8.972599, 0.0, 4.96217], [2.866099, 1.5105, 4.96217], [7.628299, 0.0, 1.750698], [1.521799, 1.5105, 1.750698], [3.208009, 0.0, 3.824774], [9.314509, 1.5105, 3.824774], [10.831608, 0.0, 1.142972], [4.725108, 1.5105, 1.142972], [0.0047, 0.0, 4.4325], [6.1112, 1.5105, 4.4325]]}, "structure_after_relaxing_A": {"symbols": ["O", "O", "O", "O", "O", "O", "O", "O", "O", "O", "O", "O", "Al", "Ga", "Al", "Ga", "Ga", "Ga", "Ga", "Ga"], "cell": [[12.213, 0.0, 0.0], [0.0, 3.021, 0.0], [-1.403243, 0.0, 5.573435]], "positions": [[1.873739, -0.0, 0.614091], [7.89856, 1.5105, 0.639618], [5.74904, 0.0, 1.440349], [11.819404, 1.5105, 1.445662], [9.416599, 0.0, 2.390905], [3.408282, 1.5105, 2.471262], [1.393158, -0.0, 3.18253], [7.401475, 1.5105, 3.102172], [5.060717, -0.0, 4.133086], [-1.009647, 1.5105, 4.127773], [8.936018, 0.0, 4.959344], [2.911197, 1.5105, 4.933816], [7.582468, -0.0, 1.744775], [1.529354, 1.5105, 1.772171], [3.227289, 0.0, 3.828659], [9.280403, 1.5105, 3.801264], [10.811793, -0.0, 1.152493], [4.739154, 1.5105, 1.14675], [-0.002036, 0.0, 4.420942], [6.070603, 1.5105, 4.426685]]}}, {"material": "β-Al₀.₂₅In₀.₂₅Ga₁.₅O₃", "is_an_ordered_model_of_an_alloy": true, "strains_along_the_cell_vectors_in_the_plane_percent": [-1.35, -1.6], "principal_strains_in_the_plane_percent": [-1.6, -1.35], "strain_along_the_growth_percent": 1.12, "mean_bonds_A": {"In–O": 2.13, "Al–O": 1.94, "Ga–O": 1.996, "Ga–O in tetrahedra": 1.841}, "electronic_permittivity_r2scan": 3.69, "share_of_exact_exchange": 0.271, "orbitals_of_the_edges_r2scan": {"valence": {"O 2p": 0.981, "Ga 4p": 0.007, "Ga 3d": 0.005}, "conduction": {"O 2s": 0.306, "O 2p": 0.038, "In 5s": 0.125, "Al 3s": 0.037, "Ga 4s": 0.476, "Ga 4p": 0.017}}, "gap_eV": {"r²SCAN": 3.028, "HSE06": 4.145, "dielectric-dependent hybrid": 5.079, "that hybrid with spin–orbit coupling": 5.08}, "structure_before_relaxing_A": {"symbols": ["O", "O", "O", "O", "O", "O", "O", "O", "O", "O", "O", "O", "In", "Al", "Ga", "Ga", "Ga", "Ga", "Ga", "Ga"], "cell": [[12.213, 0.0, 0.0], [0.0, 3.021, 0.0], [-1.36044, 0.0, 5.730936]], "positions": [[1.865497, 0.0, 0.630403], [7.971997, 1.5105, 0.630403], [5.708015, 0.0, 1.472851], [11.814515, 1.5105, 1.472851], [9.505639, 0.0, 2.504419], [3.399139, 1.5105, 2.504419], [1.346921, 0.0, 3.226517], [7.453421, 1.5105, 3.226517], [5.144545, 0.0, 4.258086], [-0.961955, 1.5105, 4.258086], [8.987063, 0.0, 5.100533], [2.880563, 1.5105, 5.100533], [7.633402, 0.0, 1.799514], [1.526902, 1.5105, 1.799514], [3.219158, 0.0, 3.931422], [9.325658, 1.5105, 3.931422], [10.83494, 0.0, 1.174842], [4.72844, 1.5105, 1.174842], [0.01762, 0.0, 4.556094], [6.12412, 1.5105, 4.556094]]}, "structure_after_relaxing_A": {"symbols": ["O", "O", "O", "O", "O", "O", "O", "O", "O", "O", "O", "O", "In", "Al", "Ga", "Ga", "Ga", "Ga", "Ga", "Ga"], "cell": [[12.213, 0.0, 0.0], [0.0, 3.021, 0.0], [-1.343588, 0.0, 5.744047]], "positions": [[1.871175, 0.0, 0.705025], [8.047481, 1.5105, 0.477067], [5.529776, 0.0, 1.357336], [11.916929, 1.5105, 1.502244], [9.651987, 0.0, 2.608119], [3.305714, 1.5105, 2.46584], [1.322026, 0.0, 3.176867], [7.505496, 1.5105, 3.362125], [5.086074, 0.0, 4.195677], [-0.857741, 1.5105, 4.347067], [9.121866, 0.0, 5.192277], [2.785634, 1.5105, 5.02511], [7.603314, 0.0, 1.825462], [1.50301, 1.5105, 1.833845], [3.183984, 0.0, 3.857148], [9.456768, 1.5105, 4.033475], [10.917835, 0.0, 1.233573], [4.534533, 1.5105, 1.069403], [0.131766, 0.0, 4.64055], [6.076495, 1.5105, 4.532262]]}}], "superlattice": {"thicknesses_A": {"β-Al₀.₂₅In₀.₂₅Ga₁.₅O₃": 14.4, "β-Al₀.₅Ga₁.₅O₃": 13.9}, "atoms_held": [1, 4, 7, 10, 13, 16, 19, 21, 23, 25, 26, 28, 31, 34, 37, 39, 41, 44, 46, 48, 51, 53, 54, 56, 58, 60, 63, 66, 69, 72, 75, 78, 80, 82, 85, 88, 91, 93, 95, 98], "structure_before_relaxing_A": {"symbols": ["O", "O", "O", "O", "O", "O", "O", "O", "O", "O", "O", "O", "O", "O", "O", "O", "O", "O", "O", "O", "O", "O", "O", "O", "O", "O", "O", "O", "O", "O", "In", "In", "In", "Al", "Al", "Al", "Ga", "Ga", "Ga", "Ga", "Ga", "Ga", "Ga", "Ga", "Ga", "Ga", "Ga", "Ga", "Ga", "Ga", "O", "O", "O", "O", "O", "O", "O", "O", "O", "O", "O", "O", "O", "O", "O", "O", "O", "O", "O", "O", "O", "O", "O", "O", "O", "O", "O", "O", "O", "O", "Al", "Al", "Ga", "Ga", "Al", "Al", "Al", "Ga", "Ga", "Ga", "Ga", "Ga", "Ga", "Ga", "Ga", "Ga", "Ga", "Ga", "Ga", "Ga"], "cell": [[12.213, 0.0, 0.0], [0.0, 3.021, 0.0], [5.345922, 0.0, 28.293705]], "positions": [[1.871175, 0.0, 0.705025], [12.740587, 0.0, 6.449072], [11.396999, 0.0, 12.193119], [8.047481, 1.5105, 0.477067], [6.703893, 1.5105, 6.221114], [5.360305, 1.5105, 11.965161], [5.529776, 0.0, 1.357336], [4.186188, 0.0, 7.101383], [2.8426, 0.0, 12.84543], [11.916929, 1.5105, 1.502244], [10.573341, 1.5105, 7.246291], [9.229753, 1.5105, 12.990338], [9.651987, 0.0, 2.608119], [8.308399, 0.0, 8.352166], [6.964811, 0.0, 14.096213], [3.305714, 1.5105, 2.46584], [1.962126, 1.5105, 8.209887], [12.831538, 1.5105, 13.953934], [1.322026, 0.0, 3.176867], [12.191438, 0.0, 8.920914], [7.505496, 1.5105, 3.362125], [6.161908, 1.5105, 9.106172], [5.086074, 0.0, 4.195677], [3.742486, 0.0, 9.939724], [11.355259, 1.5105, 4.347067], [10.011671, 1.5105, 10.091114], [9.121866, 0.0, 5.192277], [7.778278, 0.0, 10.936324], [2.785634, 1.5105, 5.02511], [13.655046, 1.5105, 10.769157], [7.603314, 0.0, 1.825462], [6.259726, 0.0, 7.569509], [4.916138, 0.0, 13.313556], [1.50301, 1.5105, 1.833845], [12.372422, 1.5105, 7.577892], [11.028834, 1.5105, 13.321939], [3.183984, 0.0, 3.857148], [1.840396, 0.0, 9.601195], [9.456768, 1.5105, 4.033475], [8.11318, 1.5105, 9.777522], [10.917835, 0.0, 1.233573], [9.574247, 0.0, 6.97762], [8.230659, 0.0, 12.721667], [4.534533, 1.5105, 1.069403], [3.190945, 1.5105, 6.81345], [14.060357, 1.5105, 12.557497], [12.344766, 0.0, 4.64055], [11.001178, 0.0, 10.384597], [6.076495, 1.5105, 4.532262], [4.732907, 1.5105, 10.276309], [10.026148, 0.0, 17.760926], [8.622904, 0.0, 23.334361], [3.837968, 1.5105, 17.786453], [14.647725, 1.5105, 23.359888], [13.901448, 0.0, 18.587184], [12.498206, 0.0, 24.160619], [7.758813, 1.5105, 18.592497], [6.35557, 1.5105, 24.165932], [5.356008, 0.0, 19.53774], [16.165764, 0.0, 25.111175], [11.56069, 1.5105, 19.618097], [10.157447, 1.5105, 25.191532], [10.94881, 0.0, 14.75593], [9.545566, 0.0, 20.329365], [8.142323, 0.0, 25.9028], [4.744126, 1.5105, 14.675572], [15.553883, 1.5105, 20.249007], [14.15064, 1.5105, 25.822442], [14.616368, 0.0, 15.706486], [13.213126, 0.0, 21.279921], [11.809882, 0.0, 26.853356], [8.546004, 1.5105, 15.701173], [7.142761, 1.5105, 21.274608], [5.739518, 1.5105, 26.848043], [6.278669, 0.0, 16.532744], [4.875426, 0.0, 22.106179], [15.685183, 0.0, 27.679614], [12.466848, 1.5105, 16.507216], [11.063606, 1.5105, 22.080651], [9.660362, 1.5105, 27.654086], [15.734876, 0.0, 18.89161], [14.331634, 0.0, 24.465045], [9.681762, 1.5105, 18.919006], [8.278519, 1.5105, 24.492441], [12.78294, 0.0, 15.402059], [11.379697, 0.0, 20.975494], [9.976454, 0.0, 26.548929], [6.623054, 1.5105, 15.374664], [5.219811, 1.5105, 20.948099], [16.029568, 1.5105, 26.521534], [6.751202, 0.0, 18.299328], [5.347958, 0.0, 23.872763], [12.891562, 1.5105, 18.293585], [11.48832, 1.5105, 23.86702], [9.553616, 0.0, 15.994342], [8.150372, 0.0, 21.567777], [6.747129, 0.0, 27.141212], [3.413254, 1.5105, 16.000085], [14.223011, 1.5105, 21.57352], [12.819768, 1.5105, 27.146955]]}, "structure_after_relaxing_A": {"symbols": ["O", "O", "O", "O", "O", "O", "O", "O", "O", "O", "O", "O", "O", "O", "O", "O", "O", "O", "O", "O", "O", "O", "O", "O", "O", "O", "O", "O", "O", "O", "In", "In", "In", "Al", "Al", "Al", "Ga", "Ga", "Ga", "Ga", "Ga", "Ga", "Ga", "Ga", "Ga", "Ga", "Ga", "Ga", "Ga", "Ga", "O", "O", "O", "O", "O", "O", "O", "O", "O", "O", "O", "O", "O", "O", "O", "O", "O", "O", "O", "O", "O", "O", "O", "O", "O", "O", "O", "O", "O", "O", "Al", "Al", "Ga", "Ga", "Al", "Al", "Al", "Ga", "Ga", "Ga", "Ga", "Ga", "Ga", "Ga", "Ga", "Ga", "Ga", "Ga", "Ga", "Ga"], "cell": [[12.213, 0.0, 0.0], [0.0, 3.021, 0.0], [5.345922, 0.0, 28.293705]], "positions": [[1.849628, 0.0, 0.713617], [12.740587, 0.0, 6.449072], [11.424122, 0.0, 12.195899], [8.08553, 1.5105, 0.462712], [6.703893, 1.5105, 6.221114], [5.346947, 1.5105, 11.952341], [5.539253, 0.0, 1.436698], [4.186188, 0.0, 7.101383], [2.80407, 0.0, 12.812796], [11.908011, 1.5105, 1.489151], [10.573341, 1.5105, 7.246291], [9.257623, 1.5105, 13.000902], [9.6564, 0.0, 2.612764], [8.308399, 0.0, 8.352166], [6.930585, 0.0, 14.023259], [3.298725, 1.5105, 2.468671], [1.962126, 1.5105, 8.209887], [12.843393, 1.5105, 14.004084], [1.317018, 0.0, 3.178713], [12.191438, 0.0, 8.920914], [7.50857, 1.5105, 3.360459], [6.161908, 1.5105, 9.106172], [5.078975, 0.0, 4.22247], [3.742486, 0.0, 9.939724], [11.354491, 1.5105, 4.349644], [10.011671, 1.5105, 10.091114], [9.121866, 0.0, 5.192277], [7.785519, 0.0, 10.932996], [2.785634, 1.5105, 5.02511], [13.63592, 1.5105, 10.763775], [7.618759, 0.0, 1.80779], [6.259726, 0.0, 7.569509], [4.85875, 0.0, 13.280001], [1.493935, 1.5105, 1.844242], [12.372422, 1.5105, 7.577892], [11.067826, 1.5105, 13.326606], [3.185593, 0.0, 3.8581], [1.840396, 0.0, 9.601195], [9.451356, 1.5105, 4.03212], [8.11318, 1.5105, 9.777522], [10.905241, 0.0, 1.228313], [9.574247, 0.0, 6.97762], [8.247506, 0.0, 12.704596], [4.562954, 1.5105, 1.099763], [3.190945, 1.5105, 6.81345], [14.020877, 1.5105, 12.558057], [12.344766, 0.0, 4.64055], [11.007501, 0.0, 10.381035], [6.076495, 1.5105, 4.532262], [4.728874, 1.5105, 10.26385], [10.056894, 0.0, 17.769797], [8.622904, 0.0, 23.334361], [3.816644, 1.5105, 17.789326], [14.647725, 1.5105, 23.359888], [13.901448, 0.0, 18.587184], [12.503963, 0.0, 24.17546], [7.758813, 1.5105, 18.592497], [6.350096, 1.5105, 24.147125], [5.356008, 0.0, 19.53774], [16.182223, 0.0, 25.132004], [11.56069, 1.5105, 19.618097], [10.147642, 1.5105, 25.175415], [10.919949, 0.0, 14.686226], [9.545566, 0.0, 20.329365], [8.119084, 0.0, 25.890882], [4.753145, 1.5105, 14.818213], [15.553883, 1.5105, 20.249007], [14.17675, 1.5105, 25.812087], [14.576094, 0.0, 15.640439], [13.213126, 0.0, 21.279921], [11.763605, 0.0, 26.851001], [8.605167, 1.5105, 15.738299], [7.142761, 1.5105, 21.274608], [5.787894, 1.5105, 26.86826], [6.326691, 0.0, 16.549375], [4.875426, 0.0, 22.106179], [15.780867, 0.0, 27.736857], [12.450057, 1.5105, 16.486384], [11.063606, 1.5105, 22.080651], [9.578597, 1.5105, 27.602471], [15.734876, 0.0, 18.89161], [14.357352, 0.0, 24.471673], [9.681762, 1.5105, 18.919006], [8.254095, 1.5105, 24.491873], [12.730192, 0.0, 15.356941], [11.379697, 0.0, 20.975494], [9.936942, 0.0, 26.51139], [6.705272, 1.5105, 15.414924], [5.219811, 1.5105, 20.948099], [16.068849, 1.5105, 26.572813], [6.759582, 0.0, 18.316471], [5.347958, 0.0, 23.872763], [12.880012, 1.5105, 18.285691], [11.48832, 1.5105, 23.86702], [9.598986, 0.0, 15.998962], [8.150372, 0.0, 21.567777], [6.778544, 0.0, 27.215582], [3.341624, 1.5105, 16.030837], [14.223011, 1.5105, 21.57352], [12.795281, 1.5105, 27.056498]]}}, "run_times": ["r²SCAN relaxation of a strained layer in the DFT code, 2 runs (20 atoms): 32 s each on 16 vCPUs (AMD EPYC, Intel Xeon).", "r²SCAN bands and permittivity of a strained layer in the DFT code, 2 runs (20 atoms): 93 to 134 s each on 16 vCPUs (AMD EPYC, Intel Xeon).", "r²SCAN, HSE06, dielectric-dependent hybrid and spin–orbit levels of a strained layer in the DFT code, 2 runs (20 atoms): 131 to 149 s each on 16 vCPUs (AMD EPYC).", "r²SCAN relaxation of the superlattice (100 atoms): 80 s on 16 vCPUs (AMD EPYC)."]}